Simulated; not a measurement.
{"film": "amorphous InGaZnO₄ of low density (5.53 g/cm³)", "defect": "an oxygen vacancy", "method": "Plane-wave PAW DFT in VASP 6.6.1, with the potentials In_d, Ga_d_GW, Zn, O and H, at 450 eV, in a periodic amorphous cell of about 72 metal atoms, made self-consistent at the one k-point (¼, ¼, ¼). Each run begins with a rough one in PBEsol, which in a charged cell gives a BRMIX warning, as it starts from neutral atoms. Every run is a single point at a structure that r²SCAN relaxed in our DFT code, in a cell that a learned potential had quenched. A defect's structure is a minimum from a search about one site. It needn't be the lowest there, nor its charge the stable one. The cell has one defect for about 100 O, and a uniform background cancels any charge. Its O are matched to the perfect film's by the least movement, which also names any vacant site, and a distance from the defect is from the nearest of that site and its H. r²SCAN and LAK are meta-GGAs, and HSE06 is a screened hybrid. A quadrupole coupling, as NMR sees it, is C_Q = eQV_zz/h, where V_zz is the largest principal value in size of the electric field gradient at the nucleus, with the atoms at rest and no spin. η is that tensor's asymmetry, from 0 to 1, and near 1 the sign of C_Q means little. Q is 2.85783 for ²H, −25.58 for ¹⁷O, 772 for ¹¹⁵In, 107 for ⁷¹Ga and 122 for ⁶⁷Zn, in mb (Pyykkö, Mol. Phys. 116, 1328, 2018), the last good to 8%. The cores are frozen, so their polarisation is left out. The atoms described are any H, any hydroxyl's O, the nearest metal to any H on metal and, where electrons are trapped, the nearby metal or pair of metals whose spheres gain most s electrons in r²SCAN. Beside an H, those must also match the metals that hold the electrons in our DFT code. If that leaves no O or no metal, the most changed one is added, which is that within 4 Å whose 1s level the defect moves most, up or down. In, Ga and Zn count as bonded to O within 2.65, 2.35 and 2.5 Å, and to H within 2.45, 2.2 and 2.25, and H to O within 1.3.", "film's_making": "The film is modelled by 8 cubic, periodic and stoichiometric cells of 168 atoms, with no surface and no hydrogen of their own. A learned potential cooled each from a melt, at 10 K/ps from 1,900 to 700 K, in a swollen box that it then released, which left it less dense, with wider voids. r²SCAN relaxed the cells to zero pressure, though a cube keeps a shear stress of about 1 GPa, and aged them: it put a vacancy (neutral, and +2) or a proton at each O, or a hydride beside each metal atom, relaxed, undid that and relaxed again, and kept any form that was over 0.04 eV lower with no O–O or metal–metal bond. A wider search can still find lower ones. A sputtered or ALD film isn't made so, and its structure may differ.", "known_errors": "Against PySCF's r²SCAN with all electrons in 11 small molecules, the gradients at In, Ga and Zn were on average 10 to 12% too small with the usual potentials, and 2 to 4% with semicore ones, which free the next s and p shells. With either they were about 4% too small at O, and 3% too large at H. In four cells of amorphous InGaZnO₄, semicore potentials raised In's by 10%, Ga's by 9% and Zn's by 4%. No value here is corrected for that. In five defects' cells with the usual potentials, a cutoff of 600 eV or four k-points moved an element's in r²SCAN by under 1% on average. No larger cell was tried, and no second code has repeated a film.", "lab_check": "Against seven measured couplings of Zn, Ga and O in crystalline oxides and hydroxides, r²SCAN's median miss was 20%, which misses our bar of 15%, LAK's 20% and HSE06's 18%. r²SCAN's were 20 to 26% too small at three Ga, 43% at the one Zn, and up to 17% too large at three O. With semicore potentials, which we tried afterwards, its median miss was 18%. We found none at In or H, or in a film.", "series": "Quadrupole couplings: oxygen vacancies in amorphous InGaZnO₄ of low density (5.53 g/cm³)", "cell": {"name": "cell 7, site 152", "atoms_with_no_defect": "In24 Ga24 Zn24 O96", "side_Å": 13.14, "film's_density_g/cm³": 5.53}, "charge": "0", "metals_about_the_vacant_site_in_the_perfect_film": "InGaZn2", "atoms_within_4_Å_of_the_defect_or_described_below,_by_their_numbers_in_this_cell,_xyz_in_Å": "the vacant site: 0.00 0.00 0.00; In 12: 1.83 0.21 -0.42; Zn 50: 0.63 -0.93 1.64; O 80: -1.93 -0.62 -0.53; Zn 55: -1.85 1.02 0.54; Ga 40: -0.76 -0.78 -1.97; O 104: -0.65 0.56 2.14; O 92: 1.01 -1.29 -2.10; O 86: -0.99 0.92 -2.74; O 107: 1.95 1.49 -2.07; O 142: 2.54 -0.91 2.04; O 98: -2.30 2.42 -0.70; O 75: 0.02 -2.60 2.50; Zn 66: 0.19 2.16 2.89; Ga 42: 0.43 2.16 -2.88; O 164: -1.86 -2.09 -2.65; O 145: 3.41 1.84 0.32; O 91: -3.53 0.59 1.56; O 161: 3.81 -0.77 -0.70; In 11: -2.12 -0.30 3.37; Ga 47: -2.69 1.77 -2.37", "about_this_form": ["In r²SCAN this form's highest filled level lies 0.3 to 0.7 eV under the conduction edge. ", "Ga 40 gains under 0.2 e of Bader charge in our DFT code's r²SCAN, or a tenth of the two trapped electrons, so it isn't counted as sharing them."], "nuclei": [{"nucleus": "¹⁷O of atom 142", "is": "the most changed O within 4 Å", "neighbours_(and_how_many_O_each_metal_has)": "Zn at 1.95 Å (3 O), Zn at 1.95 Å (4 O), In at 2.08 Å (5 O)", "from_the_defect_Å": 3.38, "in_the_perfect_film": "Zn at 1.98 Å (4 O), Zn at 2.00 Å (4 O), In at 2.16 Å (5 O), In at 2.20 Å (6 O)", "moved_from_there_Å": 0.61, "in_the_perfect_film_in_r²SCAN": {"C_Q_MHz": 1.27, "η": 0.55}, "C_Q_MHz": {"r²SCAN": 4.06, "LAK": 3.74, "HSE06": 4.48}, "η": {"r²SCAN": 0.54, "LAK": 0.53, "HSE06": 0.58}}, {"nucleus": "¹¹⁵In of atom 12", "is": "a metal with a share of the trapped electrons", "neighbours": "O at 2.09, 2.23, 2.38 and 2.40 Å; nearest metal Zn at 2.65 Å", "from_the_defect_Å": 1.89, "in_the_perfect_film": "O at 2.05, 2.11, 2.16, 2.20, 2.23 and 2.37 Å; nearest metal Zn at 2.97 Å", "moved_from_there_Å": 0.21, "s_electrons_gained_in_r²SCAN": 0.22, "in_the_perfect_film_in_r²SCAN": {"C_Q_MHz": 245, "η": 0.26}, "C_Q_MHz": {"r²SCAN": -350, "LAK": -363, "HSE06": -374}, "η": {"r²SCAN": 0.5, "LAK": 0.48, "HSE06": 0.49}}, {"nucleus": "⁷¹Ga of atom 40", "is": "a metal that gains s electrons but holds little of the trapped ones", "neighbours": "O at 1.84, 1.84, 1.86 and 1.89 Å; nearest metal Ga at 2.70 Å", "from_the_defect_Å": 2.25, "in_the_perfect_film": "O at 1.87, 1.90, 1.91, 1.95 and 2.14 Å; nearest metal Ga at 2.84 Å", "moved_from_there_Å": 0.38, "s_electrons_gained_in_r²SCAN": 0.04, "in_the_perfect_film_in_r²SCAN": {"C_Q_MHz": -18.8, "η": 0.4}, "C_Q_MHz": {"r²SCAN": 17.3, "LAK": 17.3, "HSE06": 17.9}, "η": {"r²SCAN": 0.87, "LAK": 0.89, "HSE06": 0.91}}], "other_atoms_within_4_Å": {"columns": "the atom (and its neighbours), its distance from the defect in Å, C_Q in MHz in the perfect film in r²SCAN, the same here in r²SCAN, LAK and HSE06, and η here in r²SCAN", "rows": ["Zn 50 (3 O, was 4 O) 1.99 22.7 27.9 28.0 27.9 0.24", "O 80 (Ga2Zn, was Ga3Zn) 2.10 4.28 3.89 3.60 4.05 0.44", "Zn 55 (4 O, was 5 O) 2.18 14.9 -14.5 -14.7 -15.0 0.92", "O 104 (InZn3) 2.30 -1.98 -0.98 -0.96 -1.13 0.42", "O 92 (In2GaZn) 2.66 2.89 3.69 3.57 3.97 0.50", "O 86 (Ga3) 3.06 5.46 5.36 5.01 5.53 0.08", "O 107 (In2GaZn) 3.21 4.50 4.49 4.20 4.66 0.55", "O 98 (InGaZn) 3.41 5.69 5.52 5.06 5.73 0.30", "O 75 (InZn3) 3.60 3.31 3.25 3.09 3.38 0.25", "Zn 66 (4 O) 3.62 21.9 21.3 21.7 21.5 0.17", "Ga 42 (4 O) 3.63 -24.4 -26.3 -26.2 -27.5 0.43", "O 164 (Ga2Zn) 3.85 4.84 4.58 4.19 4.80 0.43", "O 145 (In3Ga, was In3) 3.89 4.48 3.31 3.11 3.49 0.79", "O 91 (In2GaZn) 3.91 -2.75 -3.63 -3.38 -3.82 0.63", "O 161 (In2GaZn) 3.95 3.54 3.40 3.29 3.53 0.30", "In 11 (5 O) 3.99 139 90 86 94 0.34", "Ga 47 (4 O) 4.00 11.9 14.4 14.7 14.9 0.56"]}, "run_times": ["r²SCAN ground state, with core levels and field gradients, in VASP, 2 runs (167 to 168 atoms): 681 to 751 s each on 16 vCPUs (AMD EPYC, Intel Xeon).", "LAK ground state, with core levels and field gradients, in VASP (167 atoms): 819 s on 16 vCPUs (AMD EPYC).", "HSE06 ground state, with core levels and field gradients, in VASP (167 atoms): 2,584 s on 16 vCPUs (AMD EPYC)."]}